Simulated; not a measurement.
{"formula": "Li2PuI6", "space_group": "P-31m", "property": "effective masses", "method": {"name": "r²SCAN+rVV10 without spin–orbit coupling or phonons, as the bare bands' conductivity masses, averaged over each edge's carriers at 300 K", "program": "The DFT code and BoltzTraP2 26.3.1"}, "notes": ["A carrier's mass is the harmonic mean over directions.", "The distance to the next band is the least at one k-point, among the states within 0.1 eV of the edge.", "The masses are averaged over magnetic domains.", "The moments are held in their order, which a real crystal may have lost at 300 K. Another order, even of nearly the same energy, can halve or double a heavy mass.", "In reality an actinide's 5f bands are much changed by spin–orbit coupling and by correlation, which are left out, so the figures for any edge that is made of them are only a rough guide.", "The remaining notes are on the crystal's structure and ground state.", "A partly filled 5f shell has several states in r²SCAN, and a calculation can end in one that is up to 0.1 eV per atom above the lowest, with another gap and another ranking of the magnetic orders.", "r²SCAN puts the filled 5f levels of plutonium too high and the empty ones too low, so the real gap may be much wider than r²SCAN's, as it was by 1.5 to 2 eV in our tests of three dioxides.", "r²SCAN+rVV10 can choose the wrong magnetic order, or give one to a crystal that really has none."], "caution": "Some of these results are doubtful; see the notes after them.", "structure": {"cell": {"a": 7.348, "c": 6.873}, "sites": [["Li", "2c", "1/3", "2/3", 0], ["Pu", "1a", 0, 0, 0], ["I", "6k", 0.3347, 0, 0.2491]], "relaxed_in": "r²SCAN+rVV10", "starting_structure": "a calculated one, made by putting other elements into a structure from the Materials Project or the Crystallography Open Database and relaxing it with the learned potential PET-OMat"}, "values": {"electron_mass_mₑ": 10, "electron_masses_by_direction_mₑ": {"in the ab plane": 7.4, "along c": 46}, "electron_density_of_states_mass_mₑ": 7.7, "effective_density_of_conduction_states_at_300_K_per_cm3": 5.4e+20, "distance_to_the_next_conduction_band_of_its_spin_eV": 0.18, "hole_mass_mₑ": 3.7, "hole_masses_by_direction_mₑ": {"in the ab plane": 2.8, "along c": 11}, "hole_density_of_states_mass_mₑ": 3.6, "effective_density_of_valence_states_at_300_K_per_cm3": 1.7e+20, "distance_to_the_next_valence_band_of_its_spin_eV": 0.05}, "ground_state": {"method": "r²SCAN+rVV10", "program": "dft", "energy_above_hull_meV_per_atom": 4, "magnetic_order": "antiferromagnetic"}, "notes_on_the_results": {"notes": ["The gap of these bands, 0.60 eV, is well under HSE06's, 1.37, so their edges may be other states than the real ones, or have other shapes.", "The magnetic cell is twice as large as the crystal's primitive cell. That folds the bands, so the next band can be the same one, brought from another wavevector.", "The remaining notes are on the crystal's structure and ground state.", "The ground state's moments on plutonium are the spins alone, without the orbital moments that spin–orbit coupling brings. The real moments on plutonium, and their order, may be quite different, or they may vanish.", "In its magnetic order, a distortion strains the crystal by up to 1.0% and shifts atoms by up to 0.03 Å, which is averaged out in the structure that is given."], "on_the_method": {"known_error": "We have no test on magnets or on bands as narrow as its electrons' and holes', whose masses depend strongly on the functional, and whose real carriers often hop as small polarons."}}, "run_times": {"this_property": ["r²SCAN+rVV10 single point with band energies, 5 runs (18 atoms, 75 k-points, spin-polarised): from 1.9 min (bands at 34 k-points) to 7.9 min (bands at 223 k-points) on 16 vCPUs (AMD EPYC), summing to 24 min.", "BoltzTraP2, band interpolation and Boltzmann transport (18 atoms, 24 bands, 388 irreducible k-points): 6 s on 4 vCPUs (AMD EPYC).", "Together these used 6.3 vCPU-hours."]}}